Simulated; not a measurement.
{"formula": "CoPd2S4", "space_group": "Imma", "property": "plasma frequency and Fermi velocity", "method": {"name": "r²SCAN", "program": "The DFT code and BoltzTraP2 26.3.1", "known_error": "In our tests on 28 metals, its plasma frequencies missed the measured ones by 13% in the median and were mostly too high, most of all in the magnets Fe and FeSn, at 1.7 and 2.6 times the measured."}, "notes": ["BoltzTraP2 interpolated the bands from 171 irreducible k-points. The sums over the Fermi surface are at 300 K, without spin–orbit coupling. The plasma frequency is Drude's, unscreened. All electrons are taken to have one mean free path λ, which isn't calculated. Correlations that make electrons heavier are left out."], "structure": {"cell": {"a": 6.793, "b": 7.049, "c": 9.794}, "sites": [["Co", "4c", 0.25, 0.25, 0.25], ["Pd", "4a", 0, 0, 0], ["Pd", "4e", 0, 0.25, 0.6296], ["S", "8h", 0, 0.0352, 0.2444], ["S", "8i", 0.2348, 0.25, 0.0201]], "relaxed_in": "r²SCAN", "starting_structure": "a calculated one from the Alexandria database"}, "values": {"plasma_frequency_eV": 2.75, "rms_fermi_velocity_1e5_m_per_s": 3.21, "resistivity_times_mean_free_path_1e-16_ohm_m2": 21.9, "lowest_plasma_frequency_eV": 2.55, "highest_plasma_frequency_eV": 2.95, "resistivity_times_mean_free_path_along_best_axis_1e-16_ohm_m2": 20.0, "resistivity_times_mean_free_path_along_worst_axis_1e-16_ohm_m2": 24.5}, "ground_state": {"method": "r²SCAN", "program": "dft", "energy_above_hull_meV_per_atom": 61, "magnetic_order": "none"}, "notes_on_the_results": {"notes": ["The plasma frequency is 2.95 eV along b, 2.73 along c and 2.55 along a, with a root mean square of 2.75. On their own k-mesh, these sums have 0.47 states per eV and atom at the Fermi level.", "The resistivity times λ is 20.0 × 10⁻¹⁶ Ω m² along b, 21.8 along c and 24.5 along a, with a harmonic mean of 21.9."]}, "run_times": {"this_property": ["r²SCAN single point with band energies, 3 runs (14 atoms, 192 k-points): from 8 s (bands at 64 k-points) to 23 s (bands at 320 k-points) on 16 vCPUs (AMD EPYC), summing to 49 s.", "BoltzTraP2, band interpolation and Boltzmann transport, 2 runs (14 atoms): 3 s (4 bands, 64 irreducible k-points) and 4 s (5 bands, 171 irreducible k-points) on 4 vCPUs (Intel Xeon).", "Together these used 14 vCPU-minutes."]}}